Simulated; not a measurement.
{"formula": "C19H12BrN", "space_group": "P-1", "property": "refractive index and optical absorption", "method": {"name": "r²SCAN+rVV10 by independent particles, moved to HSE06's gap, without excitons, local fields, phonons or spin–orbit coupling", "program": "dft", "known_error": "In our tests on three crystals of molecules or rare-gas atoms the refractive index was 6 to 9% too high, partly because their relaxed cells are denser than the measured ones."}, "notes": ["Local fields, which are strong in a molecule or a molecular ion, would lower the index most along its bonds, and can halve the birefringence.", "The onsets rest on HSE06's gap, which is too narrow in such crystals, and leave out excitons, which lower a real edge and so take back much of that error, or reverse it. In our two tests, that gap lay 0.3 and 0.4 eV above the measured edge of absorption.", "Coordinates of k are in the reciprocal axes of the conventional cell.", "The remaining notes are on the crystal's structure and ground state.", "In a crystal of molecules, the gap in r²SCAN+rVV10 was typically 35 to 45% narrower than by G₀W₀ in our tests."], "structure": {"cell": {"a": 3.89, "b": 11.519, "c": 15.213, "alpha": 105.97, "beta": 94.25, "gamma": 90.3}, "sites": [["C", "2i", 0.0089, 0.1736, 0.3664], ["C", "2i", 0.0185, 0.355, 0.3106], ["C", "2i", 0.0649, 0.7028, 0.6217], ["C", "2i", 0.0705, 0.881, 0.5653], ["C", "2i", 0.1643, 0.108, 0.2845], ["C", "2i", 0.1654, 0.2935, 0.2337], ["C", "2i", 0.2189, 0.6386, 0.5425], ["C", "2i", 0.2182, 0.8159, 0.4878], ["C", "2i", 0.2405, 0.169, 0.2187], ["C", "2i", 0.2877, 0.3403, 0.7339], ["C", "2i", 0.2935, 0.6938, 0.4764], ["C", "2i", 0.3491, 0.7029, 0.116], ["C", "2i", 0.3689, 0.9291, 0.1974], ["C", "2i", 0.3745, 0.2237, 0.7334], ["C", "2i", 0.3958, 0.1028, 0.1406], ["C", "2i", 0.391, 0.4364, 0.8093], ["C", "2i", 0.4223, 0.5851, 0.1156], ["C", "2i", 0.4443, 0.8013, 0.1911], ["C", "2i", 0.4584, 0.9825, 0.129], ["H", "2i", 0.0124, 0.9753, 0.5751], ["H", "2i", 0.0369, 0.5499, 0.6773], ["H", "2i", 0.1348, 0.3551, 0.6756], ["H", "2i", 0.2308, 0.3383, 0.1828], ["H", "2i", 0.2773, 0.5445, 0.5348], ["H", "2i", 0.2794, 0.8587, 0.4354], ["H", "2i", 0.2929, 0.1479, 0.6755], ["H", "2i", 0.3335, 0.5107, 0.0574], ["H", "2i", 0.3245, 0.5281, 0.8109], ["H", "2i", 0.4144, 0.6436, 0.4159], ["H", "2i", 0.4135, 0.0698, 0.9292], ["H", "2i", 0.4706, 0.1482, 0.0909], ["N", "2i", 0.2322, 0.9905, 0.2732], ["Br", "2i", 0.1053, 0.7234, 0.0076]], "relaxed_in": "r²SCAN+rVV10", "starting_structure": "a measured one from the Crystallography Open Database"}, "values": {"refractive_index_at_long_wavelengths": 1.98, "electronic_permittivity": 3.92, "refractive_index_at_589_nm": 2.09, "refractive_index_at_589_nm_by_polarisation": {"at 23° from a": 1.71, "at 34° from c": 2.15, "at 53° from b": 2.36}, "birefringence_at_long_wavelengths": 0.516, "birefringence_at_589_nm": 0.653, "abbe_number": 10, "onset_of_direct_absorption_at_1_per_μm_eV": 3.39, "onset_above_band_gap_eV": 0.03, "onset_of_direct_absorption_at_10_per_μm_eV": 3.41, "direct_absorption_at_589_nm_per_μm": 0, "efficiency_of_an_ideal_solar_cell_0.5_μm_thick_by_direct_absorption_percent": 1.7}, "ground_state": {"method": "r²SCAN+rVV10", "program": "dft", "energy_above_hull_meV_per_atom": 218, "magnetic_order": "none"}, "notes_on_the_results": {"notes": ["Every transition is moved up by 0.60 eV, which makes the least direct gap 3.39 eV, as in HSE06. The band gap in HSE06 is 3.37 eV, and without phonons nothing is absorbed between the two.", "The transition across r²SCAN+rVV10's least direct gap, at the zone-boundary point k = (0, 0.5, −0.5), is forbidden or nearly so: its Kane energy 2|p|²/m is under 0.01 eV. The first transition at that point whose mean Kane energy is 1 eV or more lies 0.04 eV higher. But absorption is strong just above that gap, so the transition across the least direct gap doesn't describe the edge.", "Some polarisation reaches 1 per μm at 3.39 eV, and at 3.88 eV all of them do, a spread of 0.49 eV. The first polarisation lies at 51° from a and the last at 20° from a, 70° apart.", "Up to 10 eV, the mean ε₂, smoothed by 0.1 eV, has 8 peaks, of which the lowest in energy and the most prominent are 3.1 at 3.5 eV, 4.5 at 4.3 eV, 6.0 at 4.7 eV and 4.5 at 5.5 eV."]}, "run_times": {"this_property": ["HSE06 single point with band energies (66 atoms, 16 k-points, bands at 5 k-points): 25 s on 32 vCPUs (AMD EPYC).", "r²SCAN+rVV10 single point with independent-particle optics (66 atoms, 32 k-points, 259 bands, k·p interpolation between the k-points): 65 s on 16 vCPUs (Intel Xeon).", "r²SCAN+rVV10 single point with independent-particle optics (66 atoms, 32 k-points, 1 k-point for the optics, 92 empty bands): 54 s on 16 vCPUs (Intel Xeon).", "Together these used 45 vCPU-minutes."]}}